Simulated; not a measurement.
{"formula": "La5Pd6In11", "space_group": "Cmmm", "property": "relaxed structure and formation energy", "method": {"name": "r²SCAN", "program": "dft", "known_error": "On alloys and other crystals with few anions or none in our tests, it missed measured formation enthalpies by 0.05 eV per atom and volumes by 1.5% on average. Its competing phases and elements may have used any of our builds. Put on one zero, their energies agreed within 0.13 meV per atom in nine of ten, but about one magnetic run in fifty ended in another state."}, "notes": ["A learned potential took the relaxation's first steps, and DFT finished it. No distortion of lower symmetry was looked for, except any that an order of spins or orbitals brings, so the crystal may be unstable against one.", "The hull is built from a list of measured and predicted phases of these elements, in the same method. Most of those were relaxed by a learned potential and then loosely by DFT, which in a few left the potential's cell as it was.", "In our tests the cohesive energies of 22 transition metals missed by 0.4 eV per atom on average, and a compound carries its elements' errors in proportion.", "The states at the Fermi level are averaged over about 0.1 eV.", "A label such as La1 counts that element's sites, in the structure's order.", "The formation energy is relative to double hcp La, fcc Pd (ferromagnetic in r²SCAN, unlike the real metal; the moments lower that metal by about 10 meV per Pd atom) and tetragonal In.", "Our list of phases has no other structure of this formula, so none was compared."], "values": {"formation_energy_eV_per_atom": -0.775, "energy_above_hull_meV_per_atom": 0, "cohesive_energy_eV_per_atom": 3.99, "band_gap_eV": 0.0, "states_at_fermi_level_per_eV_per_atom": 0.34, "unenhanced_sommerfeld_coefficient_mJ_per_K2_per_mol_of_atoms": 0.8, "density_g_per_cm3": 8.3, "volume_Å3_per_atom": 23.6, "magnetic_order": "none", "dimensions_of_bonding": 3, "is_polar": false, "nearest_neighbours_Å": {"Pd–In": 2.69, "La–Pd": 2.94, "La–In": 3.33}, "neighbours": {"La1": "10 In (2 at 3.34, 4 at 3.77 and 4 at 3.81 Å) and 8 Pd at 3.39 Å", "La2": "3 Pd (1 at 2.94 and 2 at 3.30 Å) and 10 In at 3.33 to 3.56 Å", "Pd1": "5 In (2 at 2.71, 1 at 2.74 and 2 at 2.87 Å), 1 Pd at 2.92 Å and 4 La at 3.30 Å", "Pd2": "5 In (1 at 2.69, 2 at 2.79 and 2 at 2.94 Å), 1 Pd at 2.73 Å and 3 La (1 at 2.94 and 2 at 3.39 Å)", "In1": "4 Pd at 2.71 Å, 4 La at 3.33 Å and 4 In at 3.36 Å", "In2": "2 Pd at 2.87 Å, 6 In (2 at 3.04, 2 at 3.16 and 2 at 3.36 Å) and 4 La at 3.48 Å [distorted cuboctahedron]", "In3": "2 Pd at 2.69 Å (102° apart), 6 In (2 at 3.04 and 4 at 3.28 Å) and 4 La (2 at 3.53 and 2 at 3.81 Å) [distorted cuboctahedron]", "In4": "5 Pd (1 at 2.74 and 4 at 2.94 Å), 2 In at 3.10 Å and 5 La (1 at 3.34 and 4 at 3.49 Å)", "In5": "2 Pd at 2.79 Å (110° apart), 5 In (1 at 3.10, 1 at 3.16 and 3 at 3.28 Å) and 5 La (2 at 3.39, 2 at 3.56 and 1 at 3.77 Å)"}, "lowest_mixture_of_other_formulas": [{"formula": "La2Pd3In4", "space_group": "Pnma", "share_of_atoms": 0.716, "formation_energy_eV_per_atom": -0.801, "structure_is_from": "OQMD"}, {"formula": "La4PdIn12", "space_group": "Im-3m", "share_of_atoms": 0.193, "formation_energy_eV_per_atom": -0.637, "structure_is_from": "Alexandria"}, {"formula": "LaPdIn2", "space_group": "Cmcm", "share_of_atoms": 0.091, "formation_energy_eV_per_atom": -0.773, "structure_is_from": "the Materials Project"}], "energy_above_that_mixture_meV_per_atom": -8}, "structure": {"cell": {"a": 15.041, "b": 15.092, "c": 4.575}, "sites": [["La", "2a", 0, 0, 0], ["La", "8q", 0.1388, 0.3279, 0.5], ["Pd", "4i", 0, 0.4033, 0], ["Pd", "8q", 0.0907, 0.1388, 0.5], ["In", "2c", 0.5, 0, 0.5], ["In", "4g", 0.3359, 0, 0], ["In", "4h", 0.2026, 0, 0.5], ["In", "4i", 0, 0.2216, 0], ["In", "8p", 0.1955, 0.1559, 0]], "relaxed_in": "r²SCAN", "before_relaxation": {"source": "a guess, made by putting other elements into another crystal's structure, and relaxing or resizing it with learned potentials", "space_group": "Cmmm", "cell": {"a": 14.994, "b": 15.073, "c": 4.548}, "sites": [["La", "2a", 0, 0, 0], ["La", "8q", 0.1385, 0.3278, 0.5], ["Pd", "4i", 0, 0.3998, 0], ["Pd", "8q", 0.0923, 0.1376, 0.5], ["In", "2c", 0.5, 0, 0.5], ["In", "4g", 0.3403, 0, 0], ["In", "4h", 0.2047, 0, 0.5], ["In", "4i", 0, 0.2186, 0], ["In", "8p", 0.1963, 0.1534, 0]]}}, "notes_on_the_results": {"notes": ["The relaxed crystal is itself among the listed phases, one built by analogy with a form of La₅Ni₆In₁₁.", "No lower state came from starting with parallel or opposed spins."]}, "run_times": {"relaxation_and_ground_state": ["The learned potential PET-MAD, first guess at the structure, which DFT may not use (22 atoms): 13 s on 4 vCPUs (AMD EPYC).", "r²SCAN single point, 2 runs (22 atoms): 35 s (64 k-points, light settings) and 69 s (24 k-points, spin-polarised) on 4 vCPUs (Intel Xeon).", "r²SCAN single point, 9 runs: from 10 s (22 atoms, 64 k-points, spin-polarised, light settings) to 77 s (44 atoms, 32 k-points, spin-polarised, light settings) on 16 vCPUs, summing to 5.0 min.", "r²SCAN relaxation (22 atoms, 72 k-points, 5 steps): 31 s on 16 vCPUs (Intel Xeon).", "r²SCAN single point with band energies (22 atoms, 90 k-points, bands at 103 k-points): 24 s on 16 vCPUs (AMD EPYC).", "Together these used 1.7 vCPU-hours."]}}